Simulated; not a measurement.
{"formula": "Al2O3", "crystal": "Al2O3", "space_group": "R-3c", "property": "how much a point defect lowers the lattice thermal conductivity", "of": {"defect": "Si between the atoms", "charge": 4, "unpaired_electrons": 0, "masses_amu": {"Si": 28.1}, "1e20_per_cm3_as_percent_of_the_atoms": 0.085}, "series": ["Defects between the atoms in Al2O3, at a charge of +4, as scatterers of heat", "Si between the atoms in Al2O3, at each charge, as a scatterer of heat", "Si between the atoms in different crystals, at a charge of +4, as a scatterer of heat"], "method": {"programs": "VASP 6.6.1 for the forces, phono3py 4.13 for three-phonon scattering and the Boltzmann equation, FourPhonon 1.3 for four-phonon scattering, and our own scripts for the sum over the three lowest branches, isotope scattering (by Tamura's formula), relaxations, force constants and T-matrix", "steps": ["The defect's spin and starting structure were taken from a separate search of ours in VASP, among several structures. ", "It was relaxed in r²SCAN in supercells of 80 and 160 sites, and from r²SCAN's structure in HSE06 and in PBEsol in 80, each at that method's own lattice constants, in a uniform background charge. Its distances and stretching constants are given for the large supercell in r²SCAN, and for the small one in the other two.", "In each of those, force constants were calculated for the guest and its first neighbours, and for any far-moved or spin-bearing atoms and their neighbours, by moves of ±0.02 Å, with symmetry used for equivalent atoms. In r²SCAN's small supercell that was done for the nearest 21 atoms, out to about the second neighbours, and every method takes the outer ones' part from there. HSE06 and PBEsol take the change from the small supercell to the large one from r²SCAN. Further out, to about 8 Å, the change in the force constants comes from the defect's strain and the pure crystal's third-order constants.", "Each phonon's rate of scattering is the T-matrix's, which holds to all orders for one defect in an endless crystal (after Mingo and others, 2010). It's averaged over the defect's orientations, multiplied by the concentration, and added to the phonon's other rates. A rate that is given for a frequency is a weighted mean over the phonons within about 12% of it, each scaled to it as the fourth power (or within about 20% and as the square, for the pure crystal's). So near a sharp resonance it can be far from the rate at that very frequency. Mass and bonds interfere, so their separate parts don't add up to the whole. A resonance here is a frequency at which one scattering channel's phase shift rises through an odd multiple of π/2, where that channel scatters as strongly as it can. It may be sharp or very broad, and is counted only if the shift goes on by at least 0.1π before it falls back. The shifts are found with the crystal's spectrum smoothed over about 0.2% of its highest frequency, so a resonance that needs a sharper feature of that spectrum, such as a flat band's edge, isn't counted. In 200 tests on coarser grids of frequencies and wavevectors, 96% gave the same result within 3%. In the others the lowest resonance moved by up to 60%, or was found on only one grid.", "The pure crystal was relaxed in each method, at 0 K and with no thermal expansion. HSE06's was relaxed in r²SCAN with the hybrid's change in the forces and stress added, as found in a supercell of 80 atoms.", "Its harmonic force constants come from moving each atom by ±0.02 Å, in r²SCAN in a supercell of 160 atoms. HSE06's and PBEsol's are those, plus the method's own difference from r²SCAN in 80 atoms. Each supercell has one k-point, away from Γ, and a cutoff of 420 eV. The dipoles' long-range part has VASP's Born charges in PBEsol, and the electronic permittivity in r²SCAN from our DFT code. It's multiplied by 1.01 in HSE06 and 0.92 in PBEsol, as fitted to their distant force constants.", "Its third- and fourth-order constants were fitted to the forces in small, randomly shaken supercells, in r²SCAN and in PBEsol. HSE06 has no fit of its own. It takes r²SCAN's, with the third order multiplied by 0.99, the ratio of the two methods' cubic forces in one shaken supercell.", "The conductivity is the lattice's alone, with three-phonon, four-phonon and natural isotope scattering, and is a mean over directions unless one is named. Relaxation times were summed over a mesh of 2,535 wavevectors, except in the three lowest branches, which our own script summed over 6,000 distinct ones that crowd towards Γ. There the three- and four-phonon rates are interpolated, with the three-phonon ones near Γ calculated on meshes two and four times as fine. For longer waves than were calculated, both are taken to fall as the square of the frequency. What the full solution of the Boltzmann equation adds to the relaxation times' result was taken from a mesh of 441 wavevectors, and the tunnelling between branches was added."], "known_error": "This method missed our pass mark against measurements at 300 K. For 11 impurities that give few free carriers, r²SCAN's added thermal resistivity is typically off by a factor of 1.6, either way, where the mark was 1.5. The worst three are off by 2.5 to 3, and the conductivity itself typically by 22%. Of 21 pairs of their samples that differ clearly, 15 are in the right order. A twelfth impurity gave no result. No oxide or interstitial is in that check. It's much worse for dopants that give free carriers. For five in Si, 3C-SiC and GaN, the measured added resistivity is typically four times r²SCAN's, and can be far more, probably because the carriers' own scattering is left out. So these values aren't those of a crystal with that many free carriers. The change in the force constants is cut off beyond the nearest atoms, in every method alike. Against r²SCAN's own forces for a frozen sound wave, on ten dopants, that put the bonds' part of the scattering off by about 10% in the middle of the acoustic band, and by a typical factor of 1.5 (2.7 at worst) at the lowest frequencies tested, either way. Against published calculations of 12 defects, r²SCAN's added resistivity is within 40% for nine. For three shallow dopants it's about two to four times smaller than theirs, which we haven't explained."}, "structure": {"host": {"sites_in_r²SCAN": [["Al", "12c", 0.0, 0.0, 0.1482], ["O", "18e", 0.3063, 0.0, 0.25]], "starting_structure": "a measured one from the Crystallography Open Database"}, "the_guest's_place_in_r²SCAN_as_fractions_of_the_cell": [0.667, 0.333, 0.333], "nearby_atoms_in_r²SCAN_in_Å_from_the_guest_with_x_along_a_and_y_in_the_plane_of_a_and_b": [["Si", 0.0, 0.0, 0.0], ["O", 0.73, 1.25, 1.01], ["O", -1.45, 0.0, 1.01], ["O", 0.72, -1.26, 1.01], ["O", -0.73, -1.25, -1.01], ["O", -0.72, 1.26, -1.01], ["O", 1.45, 0.0, -1.01], ["Al", 0.0, 0.0, 2.33], ["Al", 0.0, 0.0, -2.33], ["Al", 2.45, 1.45, -0.25], ["Al", -2.48, 1.39, -0.25], ["Al", 0.03, -2.84, -0.25], ["Al", -2.45, -1.45, 0.25], ["Al", -0.03, 2.84, 0.25], ["Al", 2.48, -1.39, 0.25]]}, "notes": {"on all the methods": ["These values are for this defect alone, spread at random, with no clusters or precipitates. The higher concentrations may be far more than the crystal can dissolve.", "A charged defect comes with free carriers or with other defects that balance its charge, and their own scattering is left out, as is any heat that carriers conduct. For a shallow dopant, the free carriers can scatter more than the dopant does.", "The charge's pull on the ions is included only within the supercell. In 16 tests in r²SCAN, carrying it on to 11 Å by Coulomb's law typically raised the added resistivity by about 10% (from −4 to +21%), so it's probably a little low here, unless other charges screen that pull. The rates at the lowest frequencies typically rose by half, and at most nearly threefold, while some others fell. In 56 more tests it moved the lowest resonance by over 10% in about a tenth, and at most by a factor of two.", "Spin–orbit coupling is left out.", "In r²SCAN, the added resistivity at 1e20 per cm³ changes by 0.24% without the finest mesh of wavevectors, by relaxation times, and by 1.6% if the second neighbours' own force constants come from the strain alone.", "One of the pure crystal's shear moduli can be found from its long waves in two ways, which elasticity requires to agree. As speeds of sound, they differ by 7% in r²SCAN, probably from errors in the supercell's most distant force constants. ", "The pure crystal's own force constants and scattering rates were calculated once beforehand, in 304 core-hours, which the runs below leave out.", "VASP prints its BRMIX warning once in a charged cell's first, rough run, since that starts from neutral atoms' density. That one is harmless."]}, "run_times": ["r²SCAN relaxation in VASP, 2 runs (81 to 161 atoms): 272 to 848 s each on 16 vCPUs (AMD EPYC, Intel Xeon).", "r²SCAN force constants in VASP, 3 runs (81 to 161 atoms): 1,283 to 2,204 s each on 16 vCPUs (AMD EPYC, Intel Xeon).", "the change in the force constants, and the supercell's stability, 4 runs: 1 to 2 s each on 4 vCPUs (AMD EPYC, Intel Xeon).", "the T-matrix, and the Boltzmann equation in phono3py, 3 runs: 201 to 248 s each on 16 vCPUs (AMD EPYC, Intel Xeon).", "the scattering's phase shifts, for any resonances, 3 runs: 65 to 72 s each on 16 vCPUs (AMD EPYC, Intel Xeon).", "HSE06 relaxation in VASP (81 atoms): 389 s on 16 vCPUs (Intel Xeon).", "HSE06 force constants in VASP, 2 runs (81 atoms): 1,028 to 3,287 s each on 16 vCPUs (AMD EPYC).", "PBEsol relaxation in VASP (81 atoms): 73 s on 16 vCPUs (Intel Xeon).", "PBEsol force constants in VASP (81 atoms): 628 s on 16 vCPUs (AMD EPYC)."]}